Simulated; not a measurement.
{"formula": "CuHg2BS4", "space_group": "I-4", "property": "band gap", "method": {"name": "HSE06, without phonons or spin–orbit coupling, but for the values that name the coupling", "program": "dft", "known_error": "In our tests on 80 compounds of Cu or Ag, HSE06 missed the measured gap by 0.35 eV on average, and was usually too narrow."}, "notes": ["The change that spin–orbit coupling makes to the gap is from HSE06 made self-consistent with it.", "The remaining notes are on the crystal's structure and ground state.", "The ground state's two gaps alone don't show whether spin–orbit coupling has inverted the bands."], "structure": {"cell": {"a": 5.494, "c": 10.191}, "sites": [["Cu", "2a", 0, 0, 0], ["Hg", "2b", 0, 0, 0.5], ["Hg", "2c", 0, 0.5, 0.25], ["B", "2d", 0, 0.5, 0.75], ["S", "8g", 0.1785, 0.2793, 0.8638]], "relaxed_in": "r²SCAN", "starting_structure": "a calculated one from the Alexandria database"}, "values": {"band_gap_eV": 1.25, "gap_type": "direct", "valence_top_at": "Γ", "conduction_bottom_at": "Γ", "least_direct_gap_eV": 1.25, "band_gap_with_spin_orbit_eV": 1.26, "least_direct_gap_with_spin_orbit_eV": 1.26}, "ground_state": {"method": "r²SCAN", "program": "dft", "energy_above_hull_meV_per_atom": 34, "band_gap_eV": 0.44, "band_gap_with_spin_orbit_eV": 0.43, "magnetic_order": "none"}, "run_times": {"this_property": ["HSE06 single point with band energies (8 atoms, 5×5×5 k-mesh, bands at 2 k-points): 39 s on 16 vCPUs (AMD EPYC).", "HSE06+SOC single point (8 atoms, 5×5×5 k-mesh): 3.2 min on 16 vCPUs (AMD EPYC).", "Together these used 62 vCPU-minutes."]}}